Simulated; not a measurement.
{"formula": "Sc2Ti3Co2", "space_group": "C2/m", "property": "plasma frequency and Fermi velocity", "method": {"name": "r²SCAN", "program": "The DFT code and BoltzTraP2 26.3.1", "known_error": "In our tests on 28 metals, its plasma frequencies missed the measured ones by 13% in the median and were mostly too high, most of all in the magnets Fe and FeSn, at 1.7 and 2.6 times the measured."}, "notes": ["BoltzTraP2 interpolated the bands from 713 irreducible k-points. The sums over the Fermi surface are at 300 K, without spin–orbit coupling. The plasma frequency is Drude's, unscreened. All electrons are taken to have one mean free path λ, which isn't calculated. Correlations that make electrons heavier are left out.", "These are the figures of the magnetic order that is given, and can change much with that order.", "The remaining notes are on the crystal's structure and ground state.", "r²SCAN puts the magnetic metals Cr, Fe and Co too low in energy beside many of their compounds, so one that has been made can seem unstable, most of all where that element is among its competing phases.", "r²SCAN can give a metal moments that are too large, or that the real one lacks, and can choose the wrong order."], "structure": {"cell": {"a": 10.793, "b": 3.108, "c": 7.82, "beta": 115.63}, "sites": [["Sc", "4i", 0.3514, 0, 0.1956], ["Ti", "2a", 0, 0, 0], ["Ti", "4i", 0.1197, 0, 0.4404], ["Co", "4i", 0.3356, 0, 0.7597]], "relaxed_in": "r²SCAN", "starting_structure": "a calculated one from the Alexandria database"}, "values": {"plasma_frequency_eV": 1.82, "rms_fermi_velocity_1e5_m_per_s": 1.59, "resistivity_times_mean_free_path_1e-16_ohm_m2": 25.0, "lowest_plasma_frequency_eV": 1.38, "highest_plasma_frequency_eV": 2.14, "resistivity_times_mean_free_path_along_best_axis_1e-16_ohm_m2": 18.5, "resistivity_times_mean_free_path_along_worst_axis_1e-16_ohm_m2": 41.9}, "ground_state": {"method": "r²SCAN", "program": "dft", "energy_above_hull_meV_per_atom": 100, "magnetic_order": "antiferromagnetic"}, "notes_on_the_results": {"notes": ["The plasma frequency is 2.14 eV along b, 1.86 at 12° from the normal to the ab plane and 1.38 at 12° from a, with a root mean square of 1.82. On their own k-mesh, these sums have 0.85 states per eV and atom at the Fermi level.", "The resistivity times λ is 18.5 × 10⁻¹⁶ Ω m² along b, 23.9 at 17° from the normal to the ab plane and 41.9 at 17° from a, with a harmonic mean of 25.0."]}, "run_times": {"this_property": ["r²SCAN single point with band energies, 6 runs (14 atoms, 480 k-points, spin-polarised): from 71 s (bands at 112 k-points) to 1.8 min (bands at 356 k-points) on 16 vCPUs (AMD EPYC), summing to 8.7 min.", "BoltzTraP2, band interpolation and Boltzmann transport, 3 runs (14 atoms, 24 bands): from 5 s (112 irreducible k-points) to 7 s (713 irreducible k-points) on 4 vCPUs (Intel Xeon), summing to 18 s.", "Together these used 2.3 vCPU-hours."]}}